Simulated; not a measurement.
{"formula": "CaPt2AlSi", "space_group": "I-4m2", "property": "orbital make-up of the electronic states", "method": {"name": "r²SCAN, with Löwdin's projections of the states", "program": "our DFT code", "known_error": "In our tests on 61 crystals, our DFT code and VASP agreed within 0.05 eV on a centre and 1 point on a share nine times in ten, but another choice of orbitals often changes a share by 10 to 60% of itself, and typically moves a centre by 0.1 eV, or by 0.3 for an early metal's d and 0.7 for a metal's p."}, "notes": ["Our DFT code projects the states on free atoms' orbitals, made orthogonal by Löwdin's method, and our own script averages over energy, so counts and shares are approximate.", "A shell's centre is the mean energy of the middle 80% of its filled states, over all its element's atoms, and its marks are the means around their 10% and 90% points. Its count includes its share of the bonds, so a formally empty shell has one too.", "Energies are from the Fermi level, and states are counted down to −12 eV, or −17 for Al 3p and Si 3p. A shell may have gaps between its marks, so its centre is a mean and needn't be a level. Weight in a distant band can pull a mark far out, and the centre too.", "Densities of states are of both spins, and are converged to about 5%, except beside narrow peaks and in dips. Those at the Fermi level are averaged over about 0.1 eV, so beside a steep edge they take in its tail.", "The rest of the states lies in shells that aren't named, such as most elements' outer s, or in no orbital, as between the atoms. Most metals' empty p shells aren't projected on, so their neighbours' counts and shares take in part of that weight.", "The empty d shell of Ca is projected on for the shares, and not for the counts.", "The d shell of Ca is wide enough to take in part of the neighbours' states, so its weight at the Fermi level can be too high.", "These states are calculated without spin–orbit coupling, which would split Pt 5d."], "caution": "The crystal's structure or ground state is in some doubt; see the notes after the results.", "structure": {"cell": {"a": 4.106, "c": 10.823}, "sites": [["Ca", "2a", 0, 0, 0], ["Pt", "4e", 0, 0, 0.3741], ["Al", "2c", 0, 0.5, 0.25], ["Si", "2d", 0, 0.5, 0.75]], "relaxed_in": "r²SCAN", "starting_structure": "a calculated one from the Alexandria database"}, "values": {"filled_shells": {"Pt 5d": {"electrons_per_atom": 9.1, "centre_eV": -4.15, "lower_mark_eV": -5.8, "upper_mark_eV": -2.3}, "Al 3p": {"electrons_per_atom": 2.2, "centre_eV": -4.23, "lower_mark_eV": -9.2, "upper_mark_eV": -0.5}, "Si 3p": {"electrons_per_atom": 2.9, "centre_eV": -4.32, "lower_mark_eV": -7.4, "upper_mark_eV": -0.6}}, "states_at_the_fermi_level_per_eV_per_atom": 0.41, "mean_states_per_eV_per_atom_in_ranges_from_the_fermi_level": {"−1.5 to 0 eV": 0.42, "−0.3 to 0 eV": 0.42, "0 to 0.3 eV": 0.41, "0 to 1.5 eV": 0.39}, "shares_at_the_fermi_level_percent": {"Pt 5d": 24, "Si 3p": 21, "Al 3p": 17, "Ca 3d": 17, "the rest": 22}, "states_at_the_fermi_level_per_eV_per_atom_of_its_element": {"Ca 3d": 0.34, "Pt 5d": 0.25, "Al 3p": 0.35, "Si 3p": 0.43}}, "ground_state": {"method": "r²SCAN", "program": "our DFT code", "energy_above_hull_meV_per_atom": 70, "magnetic_order": "none"}, "notes_on_the_results": {"notes": ["Within 1.5 eV of the Fermi level the density of states, per eV and atom and averaged over about 0.1 eV, is highest (0.46) at −1.25 eV. Within 1.5 eV of the Fermi level it is lowest (0.30) at the upper end of that range.", "The remaining notes are on the crystal's structure and ground state.", "Another structure of this formula, one from OQMD in space group P4/nmm, lies 69 meV per atom below the crystal."]}, "run_times": {"this_property": ["Our DFT code, r²SCAN single point with density of states, 2 runs (5 atoms, 9×9×9 k-mesh, 17×17×17 k-mesh for the density of states): 77 to 96 s each on 4 vCPUs (Intel Xeon).", "Of these, the runs added for the analysis of the shells (methods run: r²SCAN) used 6.4 vCPU-minutes.", "Of these, the runs added for the analysis of the Fermi level (methods run: r²SCAN) used 5.1 vCPU-minutes.", "A calculation may also rest on runs that weren't added for it."]}}